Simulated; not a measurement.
{"formula": "Cs8AmO6", "space_group": "R-3", "property": "refractive index and optical absorption", "method": {"name": "r²SCAN+rVV10 by independent particles, moved to HSE06's gap, without excitons, local fields, phonons or spin–orbit coupling", "program": "dft", "known_error": "In our test on PbTe, whose gap spin–orbit coupling nearly closes, this method falsely made it a solar cell of 28% efficiency."}, "notes": ["Spin–orbit coupling, which is left out, splits a partly filled f shell, and may change the gap and this spectrum markedly.", "The onsets share the error of HSE06's gap. We have no test on such magnets, and in our tests on four magnetic dioxides of actinides HSE06 missed the measured gap by 0.3 eV on average.", "The remaining notes are on the crystal's structure and ground state.", "Nearly all the compounds of Am from which the hull is built are copies of like elements' compounds, so a missing competing phase is likelier than usual.", "A partly filled 5f shell has several states in r²SCAN, and a calculation can end in one that is up to 0.1 eV per atom above the lowest, with another gap and another ranking of the magnetic orders. In our tests against measurement, r²SCAN bound trivalent americium too weakly, by about 0.8 eV for each Am atom, and tetravalent by 0.4. So it can make americium divalent where it really isn't.", "r²SCAN puts the filled 5f levels of americium too high and the empty ones too low, so the real gap may be much wider than r²SCAN's, as it was by 1.5 to 2 eV in our tests of three dioxides.", "The ground state's two gaps alone don't show whether spin–orbit coupling has inverted the bands.", "With spin–orbit coupling a gap in r²SCAN+rVV10 is usually too narrow, unless the bands are inverted, so it needn't be nearer the real one than the gap without.", "r²SCAN+rVV10 can choose the wrong magnetic order, or give one to a crystal that really has none."], "caution": "Some of these results are doubtful; see the notes after them.", "values": {"refractive_index_at_long_wavelengths": 2.02, "electronic_permittivity": 4.06, "refractive_index_at_589_nm": 2.12, "refractive_index_at_589_nm_by_polarisation": {"across c": 2.14, "along c": 2.06}, "birefringence_at_long_wavelengths": 0.048, "birefringence_at_589_nm": 0.158, "abbe_number": null, "onset_of_direct_absorption_at_1_per_μm_eV": 1.79, "onset_above_band_gap_eV": 0.15, "onset_of_direct_absorption_at_10_per_μm_eV": 3.47, "direct_absorption_at_589_nm_per_μm": 1.9, "efficiency_of_an_ideal_solar_cell_0.5_μm_thick_by_direct_absorption_percent": 22.4}, "structure": {"cell": {"a": 7.134, "c": 27.715}, "sites": [["Cs", "6c", 0, 0, 0.3333], ["Cs", "18f", 0.0082, 0.3324, 0.2285], ["Am", "3a", 0, 0, 0], ["O", "18f", 0.0017, 0.2517, 0.0514]], "relaxed_in": "r²SCAN+rVV10", "starting_structure": "a guess, made by putting other elements into another crystal's structure, with its cell estimated from like compounds, by learned potentials and a fit to DFT's volumes"}, "ground_state": {"method": "r²SCAN+rVV10", "program": "dft", "energy_above_hull_meV_per_atom": 37, "magnetic_order": "antiferromagnetic", "kind_of_order_is_decided_in_this_method": false}, "notes_on_the_results": {"notes": ["Spin–orbit coupling takes much of r²SCAN+rVV10's gap, so this spectrum, which lacks it, may be far from the real one.", "Every transition is moved up by 1.19 eV, which makes the least direct gap 1.75 eV, as in HSE06. The band gap in HSE06 is 1.63 eV, and without phonons nothing is absorbed between the two.", "The transition across r²SCAN+rVV10's least direct gap is weak: its Kane energy 2|p|²/m is 0.08 eV, as a mean over polarisations (0.00 across c and 0.24 along c). No transition at that point up to 3.0 eV higher has a mean Kane energy of 1 eV.", "Some polarisation reaches 1 per μm at 1.75 eV, and at 2.03 eV all of them do, a spread of 0.27 eV. By axis, it is first reached at 2.01 eV across c and 1.75 eV along c.", "Up to 9 eV, the mean ε₂, smoothed by 0.1 eV, has peaks of 0.65 at 2.4 eV, 4.2 at 4.6 eV and 4.6 at 5.1 eV.", "Light of 589 nm lies above the direct gap, so the index there is the real part of a complex one, which we haven't tested and which can change fast with the wavelength. The mean index doesn't rise from 656 nm to 486, where it is 2.15 and 2.08, so it has no Abbe number.", "Sunlight (AM1.5G) offers 24.6 mA/cm² above the band gap of 1.63 eV, of which a film 500 nm thick on a mirror, with no reflection at its front, absorbs 18.3 by direct transitions. With only the radiative loss of a perfect absorber with that gap, a film's efficiency would be 22.4%. That is as uncertain as the absorption near the edge.", "The shift exceeds the gap that it corrects, so the strength of the absorption near the edge is uncertain. Where that absorption is strong, the index is uncertain too, even at long wavelengths. In a magnet one shift for all transitions is crude, and those within an ion's own shell, which colour many such crystals, are missing. Local fields would lower the index and the absorption most for light polarised perpendicular to its layers. In our tests on four layered semiconductors, that index less the one within the layers was 0.2 to 0.6 too high, so a large birefringence may be half the real one, and a small one many times too small or of the wrong sign. With Am, spin–orbit coupling could lower the edge by anything from almost nothing to about 1.2 eV, and no value from this spectrum is corrected for that. If p, d or f levels of Am form a band edge, spin–orbit coupling mixes them, which can brighten a weak or forbidden transition, though not one that parity forbids, and can shrink the spread between polarisations. r²SCAN+rVV10 misplaces the f levels of Am, so the transitions from or to them are unreliable.", "The order of its spins splits polarisations that the given structure makes alike, so the spread of the onsets is unsure, and the birefringence may owe something to that order.", "The remaining notes are on the crystal's structure and ground state.", "The ground state's moments on americium are the spins alone, without the orbital moments that spin–orbit coupling brings. The real moments on americium, and their order, may be quite different, or they may vanish.", "The magnetic order is undecided, since the lowest states are too close to rank with confidence. The spins lie 7.1 Å or more apart and hardly couple, so they would be paramagnetic at all but the lowest temperatures."]}, "run_times": {"this_property": ["HSE06 single point with band energies, 2 runs (30 atoms, 12 k-points, bands at 6 k-points, spin-polarised): 20 to 26 min each on 32 vCPUs (Intel Xeon).", "PBEsol+U single point, 2 runs (30 atoms, 4 k-points, spin-polarised): 36 to 41 s each on 4 vCPUs (Intel Xeon).", "PBEsol+U search for the lowest filling of the orbitals (30 atoms, 4 k-points, spin-polarised, light settings): 2.8 min on 4 vCPUs (Intel Xeon).", "r²SCAN+rVV10 single point with independent-particle optics, 2 runs (30 atoms, 54 k-points, spin-polarised): 70 s (1 k-point for the optics, 70 empty bands) and 2.6 h (169 empty bands, k·p interpolation between the k-points) on 16 vCPUs (AMD EPYC).", "Together these used 67 vCPU-hours."]}}